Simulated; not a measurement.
{"formula": "CaCu6Sn6", "space_group": "Immm", "property": "optical response and colour of a metal", "method": {"name": "r²SCAN", "program": "dft", "known_error": "In our tests on 21 metals, its reflectance near 633 nm missed the measured one by 4 percentage points in the median, but by 19 to 28 in copper, TiN and AuAl₂, and in an earlier test by 38 in VN."}, "notes": ["The spectrum is that of independent particles, without local fields or spin–orbit coupling. The free electrons' damping isn't calculated, but taken as 0.1 eV. The transitions between bands are smeared by 0.1 eV, and their lifetimes, which would smooth peaks and dips, are left out.", "A reflectance is a flat surface's at normal incidence, and the colour is that of its mirror reflection in daylight. They and ε are means over polarisations. The film is free-standing and has that mean ε, and the sunlight is AM1.5G. The sphere is far smaller than the wavelength, and a value for a range is a mean over photon energy.", "r²SCAN puts the filled d bands of Cu too high, so any transitions from them begin too low, in a true metal by some tenths of an eV.", "The lowest plasmon is taken as the first energy at which ε₁ rises through zero with an ε₂ under 2, or under 5 if that zero is sharp. The strongest peak of energy loss can lie far higher. Over 8 eV ε₁ often grazes zero, so the plasmon can be many eV wide, and another zero could have counted. Its energy hasn't been tested against measurement.", "The remaining notes are on the crystal's structure and ground state.", "r²SCAN puts grey tin, the reference for Sn, about 0.1 eV per atom too far below white tin, the metal (against the real difference in Mehl et al., arXiv:2010.07168). So a metal's formation energy can be about 0.1 eV too high for each Sn atom, as our fit to measured intermetallics also finds, with a wide scatter. That changes its energy above the hull only where elemental Sn is a competing phase."], "structure": {"cell": {"a": 5.554, "b": 8.964, "c": 9.633}, "sites": [["Ca", "2a", 0, 0, 0], ["Cu", "4h", 0, 0.249, 0.5], ["Cu", "8k", 0.25, 0.25, 0.25], ["Sn", "4g", 0, 0.3387, 0], ["Sn", "4i", 0, 0, 0.3348], ["Sn", "4j", 0.5, 0, 0.1665]], "relaxed_in": "r²SCAN", "starting_structure": "a calculated one from the Alexandria database"}, "values": {"unscreened_plasma_energy_of_free_electrons_eV": 4.9, "least_unscreened_plasma_energy_over_polarisations_eV": 3.94, "polarisation_of_plasmon_and_onset": "along c", "lowest_plasmon_eV": 13.84, "interband_onset_eV": null, "reflectance_percent": {"450 nm": 68, "550 nm": 70, "633 nm": 71, "650 nm": 71}, "permittivity_at_633_nm": {"ε1": -16, "ε2": 30}, "interband_ε2": {"0.5 eV": 136, "0.75 eV": 74, "1 eV": 52, "1.25 eV": 49, "1.5 eV": 40, "2 eV": 28, "3 eV": 13, "5 eV": 6.6}, "plasmonic_quality_−ε1/ε2_at_633_nm": 0.53, "colour_CIELAB": {"L*": 87, "a*": -1, "b*": 2, "C*": 2}, "sunlight_absorbed_by_an_opaque_piece_percent": 28, "daylight_through_a_10_nm_film_percent": 15, "width_of_hyperbolic_range_eV": 0.0, "absorption_of_a_small_sphere_in_water_um2_per_um3": {"400 to 700 nm": 11, "700 to 1350 nm": 2.9}, "mean_interband_ε2_from_800_to_2500_nm": 63}, "ground_state": {"method": "r²SCAN", "program": "dft", "energy_above_hull_meV_per_atom": 103, "magnetic_order": "none"}, "notes_on_the_results": {"notes": ["The free electrons' plasma energy is 4.90 eV (5.2 along a, 3.9 along b and 5.4 along c). The plasmon is given for light polarised along c, where the crystal conducts best. With the transitions between bands, the lowest plasmon lies at 13.84 eV, where that polarisation's ε₁ rises through zero and ε₂, with the free electrons' part, is 0.53.", "For light polarised along c, the ε₂ of the transitions between bands is already over 1 at 0.3 eV, the lowest energy that is looked at, so no onset is given. A clear window, in which it stays under 1 just above the plasmon, is looked for only where the plasmon lies under 5 eV.", "At 633 nm, depending on the polarisation, it reflects 70% along a, 69% along b and 74% along c, a contrast of 4 points by the unrounded values.", "The absorption of a small sphere of it in water has no strong, clear peak between 0.5 and 5 eV, but rises to 77 μm² per μm³ by 5 eV. The sphere's plasmon needs ε₁ near −3.5 and a small ε₂."]}, "run_times": {"this_property": ["r²SCAN single point with independent-particle optics (13 atoms, 256 k-points, 128-point k-mesh for the optics, 181 bands, k·p interpolation between the k-points): 5.0 min on 4 vCPUs (Intel Xeon)."]}}